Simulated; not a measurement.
{"formula": "CaB2TeO6", "space_group": "R-3", "property": "spin–orbit splittings at the band edges", "method": {"name": "r²SCAN with spin–orbit coupling", "program": "dft", "known_error": "In our tests on 11 semiconductors with no atom heavier than tellurium, r²SCAN's split-off energies were typically 5% under the measured ones (in Carrier and Wei, arXiv:cond-mat/0403409), while its gaps are usually too narrow, and its spin splittings have had only one test against measurement (Sakano et al., arXiv:1205.3005)."}, "notes": ["The bands, and so the gap, were made self-consistent with spin–orbit coupling, with no atom moved.", "The crystal has an inversion, which with time reversal keeps every level twofold, so no band's spins are split.", "Coordinates of k are in the reciprocal axes of the conventional cell.", "The remaining notes are on the crystal's structure and ground state.", "The gap in r²SCAN is typically 20 to 30% too narrow, by our tests.", "With spin–orbit coupling a gap in r²SCAN is usually too narrow, so it needn't be nearer the real one than the gap without."], "values": {"r²SCAN_gap_without_the_coupling_eV": 3.39, "r²SCAN_gap_with_the_coupling_eV": 3.26, "valence_top_at": "near k = (0.41, −0.12, 0.47)", "conduction_bottom_at": "zone-boundary point k = (0.5, 0, 0.5)", "valence_spin_splitting_meV": 0, "valence_spin_splitting_coefficient_α_eV_Å": 0, "conduction_spin_splitting_meV": 0, "conduction_spin_splitting_coefficient_α_eV_Å": 0}, "structure": {"cell": {"a": 4.964, "c": 16.584}, "sites": [["Ca", "3a", 0, 0, 0], ["B", "6c", 0, 0, 0.2437], ["Te", "3b", 0, 0, 0.5], ["O", "18f", 0.0145, 0.2846, 0.2452]], "relaxed_in": "r²SCAN", "starting_structure": "a calculated one from the Open Quantum Materials Database"}, "ground_state": {"method": "r²SCAN", "program": "dft", "energy_above_hull_meV_per_atom": 116, "magnetic_order": "none"}, "notes_on_the_results": {"notes": ["Without the coupling, neither edge is a threefold level that lies clear of the other bands, so no split-off energy is given."]}, "run_times": {"this_property": ["r²SCAN+SOC single point with band energies (10 atoms, 81 k-points, with a search for the band edges over many further k-points): 8 s on 16 vCPUs (AMD EPYC)."]}}